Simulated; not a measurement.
{"formula": "SrAg2Se2", "space_group": "I4/mmm", "property": "relaxed structure and formation energy", "method": {"name": "r²SCAN", "program": "dft", "known_error": "On compounds other than oxides and halides in our tests, it missed measured formation enthalpies by 0.06 eV per atom and volumes by 1.6% on average. Its competing phases and elements may have used any of our builds. Put on one zero, their energies agreed within 0.13 meV per atom in nine of ten, but about one magnetic run in fifty ended in another state."}, "notes": ["A learned potential took the relaxation's first steps, and DFT finished it. No distortion of lower symmetry was looked for, except any that an order of spins or orbitals brings, so the crystal may be unstable against one.", "The hull is built from a list of measured and predicted phases of these elements, in the same method. Most of those were relaxed by a learned potential and then loosely by DFT, which in a few left the potential's cell as it was.", "In our tests the cohesive energies of 22 transition metals missed by 0.4 eV per atom on average, and a compound carries its elements' errors in proportion.", "The formation energy is relative to fcc Ag, fcc Sr (ferromagnetic in r²SCAN, unlike the real metal; the moments lower that metal by about 8 meV per Sr atom) and trigonal Se.", "r²SCAN puts Cu's and Ag's filled d levels too high, so such a compound's gap is typically 0.6 to 1.1 eV too narrow, and can close."], "values": {"formation_energy_eV_per_atom": -0.955, "energy_above_hull_meV_per_atom": 75, "cohesive_energy_eV_per_atom": 3.47, "band_gap_eV": 0.87, "gap_is_direct": false, "least_direct_gap_eV": 1.14, "density_g_per_cm3": 6.49, "volume_Å3_per_atom": 23.6, "magnetic_order": "none", "dimensions_of_bonding": 3, "is_polar": false, "nearest_neighbours_Å": {"Ag–Se": 2.79, "Sr–Se": 3.32}, "neighbours": {"Ag": "4 Se at 2.79 Å and 4 Ag at 2.87 Å [AgSe₄ tetrahedron, angles 93 to 118°]", "Sr": "8 Se at 3.32 Å [SrSe₈ cube]", "Se": "4 Ag at 2.79 Å and 4 Sr at 3.32 Å"}, "lowest_mixture_of_other_formulas": [{"formula": "Ag2Se", "space_group": "P2_12_12_1", "share_of_atoms": 0.6, "formation_energy_eV_per_atom": -0.132, "structure_is_from": "the Materials Project"}, {"formula": "SrSe", "space_group": "Fm-3m", "share_of_atoms": 0.4, "formation_energy_eV_per_atom": -2.376, "structure_is_from": "the Materials Project"}], "energy_above_that_mixture_meV_per_atom": 75}, "structure": {"cell": {"a": 4.061, "c": 14.306}, "sites": [["Ag", "4d", 0, 0.5, 0.25], ["Sr", "2a", 0, 0, 0], ["Se", "4e", 0, 0, 0.3837]], "relaxed_in": "r²SCAN", "before_relaxation": {"source": "a calculated one from the Alexandria database", "space_group": "I4/mmm", "cell": {"a": 4.109, "c": 14.248}, "sites": [["Ag", "4d", 0, 0.5, 0.25], ["Sr", "2a", 0, 0, 0], ["Se", "4e", 0, 0, 0.3846]]}}, "notes_on_the_results": {"notes": ["Through its 4 Se, Ag shares edges with 4 Ag and 4 Sr, and corners with 4 Ag (Ag–Se–Ag 93°) and 8 Sr. Through its 8 Se, Sr shares faces with 4 Sr, edges with 8 Ag and 4 Sr, and corners with 16 Ag.", "Another structure of this formula, one from OQMD in space group P-3m1, lies 74 meV per atom below the crystal. That structure has a formation energy of −1.029 eV per atom and 24.8 Å³ per atom, and is listed with 5 atoms in its primitive cell. On its own mesh of k-points, that structure's gap is 1.0 eV in r²SCAN.", "No moments survive from a start with parallel spins.", "The band gap is indirect, from a point near k = (0.33, 0, 1) to Γ. The least direct gap lies at Γ. Here k is in the reciprocal axes of the conventional cell."]}, "run_times": {"relaxation_and_ground_state": ["The learned potential PET-MAD, first guess at the structure, which DFT may not use (5 atoms): 10 s on 4 vCPUs (Intel Xeon).", "r²SCAN single point, 3 runs (5 atoms): from 11 s (72 k-points, spin-polarised) to 14 s (512 k-points) on 4 vCPUs (Intel Xeon), summing to 36 s.", "r²SCAN relaxation (5 atoms, 147 k-points, 5 steps): 10 s on 4 vCPUs (Intel Xeon).", "r²SCAN single point with band energies, 2 runs (5 atoms, 243 k-points): 8 s (bands at 17 k-points) and 16 s (bands at 128 k-points) on 4 vCPUs (Intel Xeon).", "Together these used 5.3 vCPU-minutes."]}}